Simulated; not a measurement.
{"formula": "Y4Sn2C", "space_group": "I4/mmm", "property": "relaxed structure and formation energy", "method": {"name": "r²SCAN", "program": "dft", "known_error": "On alloys and other crystals with few anions or none in our tests, it missed measured formation enthalpies by 0.05 eV per atom and volumes by 1.5% on average. Its competing phases and elements may have used any of our builds. Put on one zero, their energies agreed within 0.13 meV per atom in nine of ten, but about one magnetic run in fifty ended in another state."}, "notes": ["A learned potential took the relaxation's first steps, and DFT finished it. No distortion of lower symmetry was looked for, except any that an order of spins or orbitals brings, so the crystal may be unstable against one.", "The values with spin–orbit coupling rest on a further run, with no atom moved. All the others leave it out.", "The hull is built from a list of measured and predicted phases of these elements, in the same method. Most of those were relaxed by a learned potential and then loosely by DFT, which in a few left the potential's cell as it was.", "In our tests the cohesive energies of 22 transition metals missed by 0.4 eV per atom on average, and a compound carries its elements' errors in proportion.", "The states at the Fermi level are averaged over about 0.1 eV.", "A label such as Y1 counts that element's sites, in the structure's order.", "Our list of phases has no other structure of this formula, so none was compared.", "r²SCAN puts grey tin, the reference for Sn, about 0.1 eV per atom too far below white tin, the metal (against the real difference in Mehl et al., arXiv:2010.07168). So a metal's formation energy can be about 0.1 eV too high for each Sn atom, as our fit to measured intermetallics also finds, with a wide scatter. That changes its energy above the hull only where elemental Sn is a competing phase."], "structure": {"cell": {"a": 4.791, "c": 15.937}, "sites": [["Y", "4c", 0, 0.5, 0], ["Y", "4e", 0, 0, 0.16], ["Sn", "4e", 0, 0, 0.3595], ["C", "2a", 0, 0, 0]], "relaxed_in": "r²SCAN", "before_relaxation": {"source": "a calculated one from the Open Quantum Materials Database", "space_group": "I4/mmm", "cell": {"a": 4.801, "c": 15.965}, "sites": [["Y", "4c", 0, 0.5, 0], ["Y", "4e", 0, 0, 0.1597], ["Sn", "4e", 0, 0, 0.3595], ["C", "2a", 0, 0, 0]]}}, "values": {"formation_energy_eV_per_atom": -0.835, "energy_above_hull_meV_per_atom": 0, "cohesive_energy_eV_per_atom": 5.21, "band_gap_eV": 0.0, "states_at_fermi_level_per_eV_per_atom": 0.07, "unenhanced_sommerfeld_coefficient_mJ_per_K2_per_mol_of_atoms": 0.15, "density_g_per_cm3": 5.49, "volume_Å3_per_atom": 26.13, "magnetic_order": "none", "formation_energy_with_spin_orbit_eV_per_atom": -0.837, "band_gap_with_spin_orbit_eV": 0.0, "states_at_fermi_level_with_spin_orbit_per_eV_per_atom": 0.06, "dimensions_of_bonding": 3, "is_polar": false, "nearest_neighbours_Å": {"Y–C": 2.4, "Y–Sn": 3.18}, "neighbours": {"Y1": "2 C at 2.40 Å (180° apart), 4 Sn at 3.28 Å and 8 Y (4 at 3.39 and 4 at 3.50 Å)", "Y2": "1 C at 2.55 Å, 5 Sn (1 at 3.18 and 4 at 3.40 Å) and 4 Y at 3.50 Å", "Sn": "9 Y (1 at 3.18, 4 at 3.28 and 4 at 3.40 Å)", "C": "6 Y (4 at 2.40 and 2 at 2.55 Å) [CY₆ octahedron]"}, "lowest_mixture_of_other_formulas": [{"formula": "Y7Sn3C2", "space_group": "I4/mmm", "share_of_atoms": 0.755, "formation_energy_eV_per_atom": -0.815, "structure_is_from": "Alexandria"}, {"formula": "Y5Sn4", "space_group": "Pnma", "share_of_atoms": 0.218, "formation_energy_eV_per_atom": -0.891, "structure_is_from": "the Materials Project"}, {"formula": "Y4C7", "space_group": "P2_1/c", "share_of_atoms": 0.027, "formation_energy_eV_per_atom": -0.451, "structure_is_from": "the Materials Project"}], "energy_above_that_mixture_meV_per_atom": -13}, "notes_on_the_results": {"notes": ["The formation energy is relative to hcp Y (ferromagnetic in r²SCAN, unlike the real metal; the moments lower that metal by about 40 meV per Y atom), grey Sn and graphite.", "The relaxed crystal is itself among the listed phases, one from OQMD.", "No lower state came from starting with parallel spins.", "It has no gap, as the valence and conduction bands overlap, by at least 0.31 eV.", "With spin–orbit coupling it has no gap, as the valence and conduction bands overlap by at least 0.30 eV. Without it there is none, as they overlap by at least 0.31 eV. The two overlaps come from different k-points, so a change in them needn't all be the coupling's."]}, "run_times": {"relaxation_and_ground_state": ["The learned potential PET-MAD, first guess at the structure, which DFT may not use (7 atoms): 13 s on 4 vCPUs (AMD EPYC).", "r²SCAN single point, 5 runs (7 atoms): from 5 s (243 k-points, light settings) to 18 s (512 k-points) on 4 vCPUs (Intel Xeon), summing to 55 s.", "r²SCAN relaxation (7 atoms, 243 k-points, 5 steps): 3 s on one H100 GPU.", "r²SCAN single point with band energies, 4 runs (7 atoms, 243 k-points): from 5 s (bands at 6 k-points) to 56 s (bands at 351 k-points) on 4 vCPUs, summing to 88 s.", "r²SCAN single point with density of states (7 atoms, 147 k-points, 1,176-point k-mesh for the density of states): 28 s on 4 vCPUs (Intel Xeon Platinum 8124M).", "r²SCAN+SOC single point with density of states (7 atoms, 147 k-points, 1,176-point k-mesh for the density of states): 17 s on 16 vCPUs (AMD EPYC).", "r²SCAN+SOC single point with band energies (7 atoms, 147 k-points, bands at 11 k-points): 28 s on 4 vCPUs (Intel Xeon Platinum 8259CL).", "Together these used 19 vCPU-minutes and 3 s of an H100."]}}